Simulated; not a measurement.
{"fragment": "Me-amd", "formula": "C4H9N2", "covered_by": "Al(CH3)*, 5 in the cell, or 5.3 a nm²", "abbreviations": {"Me-amd": "N,N'-dimethylacetamidinate, C4H9N2"}, "face": "NiAl(110)", "about": "Part of a network of reactions for the thermal atomic layer deposition of NiAl on itself. The slab was cut from the crystal at rev-vdW-DF2's lattice (a = 2.881 Å), and is 6.2 Å thick, with its lowest 50% of atoms held and Al and Ni outermost. In rev-vdW-DF2 it had the lowest surface energy of 8 endings of 5 low-index faces that aren't polar, each in its smallest cell, at chemical potentials midway between those of the film's equilibria with its two neighbouring solids. In rev-vdW-DF2's tests of this slab with Cl, CO and an adatom, a finer k-mesh than the energies' moved an energy of adsorption by up to 0.02 eV (1.2%), a wider cell (where the site was the same) by 0.01 eV (1.1%), and more held layers by 0.04 eV (2.9%), where the percentages are of those energies' mean size.", "method": "Plane-wave PAW DFT in our DFT code. rev-vdW-DF2 made the structures and vibrations, from starts that learned potentials proposed, and r²SCAN+rVV10, optB88-vdW and RPBE are single points on those structures. optB88-vdW is close kin to rev-vdW-DF2, so their agreement shows little. RPBE has no dispersion, so it binds large fragments too weakly, to the slab and to each other. A star marks what is adsorbed. Energies are electronic, with no zero-point energy unless they say so. PET-MAD ran with D3 dispersion. The slab is Al32Ni32, with its lowest 32 atoms held, in a cell of 0.94 nm² by 25 Å, with a dipole correction. Its k-mesh is 2×2 shifted for structures and 3×3 for energies, which are extrapolated from a Gaussian smearing of 0.2 eV. Each energy had a search for lower electronic states. rev-vdW-DF2's also tested for a magnet, and the other methods have spin only where it found one. In a bond or a structure the slab's atoms are marked (s) and the layer's (l), and z is from the slab's highest atom under the layer alone. Atoms count as bonded within 1.22 times the sum of their covalent radii plus 0.1 Å, and hollows of different stacking aren't told apart. Wavenumbers are with the slab held still, so by the reduced mass the stretch of a bond to one of its atoms is too low, by up to about half where that atom is much the lighter. The layer is held still too, so the stretch of a heavy atom's bond to one of its light atoms can be several times too low. The layer's copies are spectators, and whatever the equation names is added to them. Every structure has that same count, which stay whole on the slab but are arranged anew, and its energy is taken against the layer alone, as its own search arranged it, which needn't be the lowest way. What is added can squeeze the spectators into the rest of a small cell, which can cost more than on a wide face at this coverage. Only a metal atom that is added, bare or in a complex, may bond to spectators, and not if one of its ligands is their like. Any other bond to one counts as another species, and so as another step. Whether such a layer would form, or last at a process's temperature, isn't tested here.", "the_layer_alone_in_rev-vdW-DF2": {"copies_by_their_bonds": {"Al to 2 Al and 2 Ni": 5}, "contacts_of_bonding_length_between_copies": {"Al–Al": 2}}, "known_errors": ["Against 9 binding energies of H, O and small molecules on Ru, Rh and Ir, derived from measurements, the mean absolute error was 0.33 eV (29% of the mean size) in rev-vdW-DF2, 0.49 (43%) in r²SCAN+rVV10, 0.33 (29%) in optB88-vdW and 0.29 (25%) in RPBE. In rev-vdW-DF2, all of them were too strong. RPBE's error is mostly that of NH₃ and two alkanes, which it binds too weakly or not at all. In rev-vdW-DF2, 7 differences between them of over 0.2 eV (0.61 on average) were 25% off, and 100% had the right sign. So rev-vdW-DF2 missed our pass mark (0.2 eV and 25%, with differences under 50% off and 85% right in sign). Trends between faces are barely tested. No measured case had a halogen, a precursor or a large ligand, or was on Mo or a compound.", "That check is of clean faces. Among spectators only two values were checked, water's binding among O on Ru and CO's barrier to burning among O on Rh (with 0.44 of a layer, against the measured 0.5), and the mean absolute error was 0.18 eV (20% of the mean size) in rev-vdW-DF2, 0.33 (37%) in r²SCAN+rVV10, 0.18 (21%) in optB88-vdW and 0.27 (30%) in RPBE. These are too few for a pass.", "A lower arrangement may exist. A fragment that is no step's reactant has seldom had such a start.", "Of 161 random states and tops on covered faces, a search twice as long from another seed found one lower by over 0.1 eV for 29 (18%), by 1.12 eV at most, and only a higher one for 25. It found one for 1 of the 2 that had none.", "In 14 random cases with no spin in the narrower cells, VASP's r²SCAN+rVV10 gave the saddles' heights over their two ends within 0.008 eV of this program's on average (1.0% of their mean size), and 0.04 eV at worst."], "search": "The learned potential PET-MAD relaxed 56 starts, and then 32 changes to the lowest. Some were set aside, as it bonded to a spectator (31 starts). Another learned potential relaxed the lowest again. DFT relaxed 3 of the proposed structures.", "reaction": "4 CH4(g) + 2 NH3(g) → Me-amd* + 6.5 H2(g)", "its_energy_eV": {"covered": {"rev-vdW-DF2": 4.18, "r²SCAN+rVV10": 4.66, "optB88-vdW": 3.98, "RPBE": 7.11, "range": "3.13 eV, 63% of their mean size (0.68 eV without RPBE)", "signs": "agree"}, "clean": {"rev-vdW-DF2": 3.18, "r²SCAN+rVV10": 3.71, "optB88-vdW": 2.98, "RPBE": 5.06}}, "rise_from_the_clean_face_eV": {"rev-vdW-DF2": 1.0, "r²SCAN+rVV10": 0.95, "optB88-vdW": 1.0, "RPBE": 2.05, "range": "1.10 eV, 88% of their mean size (0.05 eV without RPBE)", "signs": "agree"}, "in_rev-vdW-DF2": {"bonded": "N to 1 Ni; N to 1 Al", "bonded_on_the_clean_face": "N to 1 Al (×2)", "bonds_to_the_slab_Å": {"N5–Ni(s)": [2.01], "N11–Al(s)": [1.96]}, "own_bonds_Å": {"C1–N5": 1.44, "N5–C6": 1.32, "C6–C7": 1.52, "C6–N11": 1.34, "N11–C12": 1.45}, "bader_charge_e": -0.8, "bader_charges_e": {"C1": 0.34, "N5": -1.14, "C6": 1.03, "C7": 0.01, "N11": -1.38, "C12": 0.32}, "work_function_eV": {"the_layer_alone": 4.17, "with_it": 3.68}, "to_the_nearest_spectators_Å": ["H13–H(l) 2.20", "H15–Al(l) 2.56", "H2–Al(l) 3.01"], "structure_Å": "C1 0.00 0.00 2.67; H2 -1.09 -0.14 2.81; H3 0.16 0.92 2.08; H4 0.46 0.20 3.65; N5 0.57 -1.13 1.97; C6 0.96 -2.14 2.74; C7 0.83 -2.05 4.25; H8 0.89 -3.03 4.72; H9 -0.12 -1.60 4.54; H10 1.63 -1.42 4.67; N11 1.46 -3.24 2.16; C12 1.92 -4.30 3.04; H13 1.07 -4.88 3.42; H14 2.50 -3.94 3.89; H15 2.57 -4.96 2.45; Ni(s) 0.47 -1.18 -0.03; Al(s) 1.29 -3.56 0.24; H(l) -1.03 -4.93 4.08; Al(l) 1.29 -7.06 1.73; Al(l) -3.91 0.04 1.77"}, "doubts": ["Some of these results are doubtful; see the notes after them."], "notes_on_the_results": {"doubts": ["In rev-vdW-DF2 1 of 3 starts of Me-amd* didn't stay as they were. The lowest of those bonded to a spectator, or changed or pushed off one, 0.07 eV below the given state, which may be short-lived."]}, "run_times": ["a search for a fragment's layers with the learned potential PET-MAD (119 atoms): 1,716 s on 16 vCPUs (AMD EPYC).", "anneals by molecular dynamics, and relaxations with a learned potential, and not DFT (89 atoms): 105 s on one shared H100.", "relaxations with a learned potential, and not DFT, 2 runs (89 to 104 atoms): 1 to 2 s each on one shared H100.", "rev-vdW-DF2 relaxation of a slab in our DFT code, 8 runs (89 to 104 atoms): 100 to 360 s each on 16 vCPUs (AMD EPYC, Intel Xeon).", "rev-vdW-DF2 single point on a slab in our DFT code, with a search for lower electronic states, 3 runs (89 to 104 atoms): 42 to 165 s each on 16 vCPUs (AMD EPYC, Intel Xeon).", "a search for a fragment's poses with the learned potential PET-MAD (79 atoms): 677 s on 16 vCPUs (AMD EPYC).", "a search for a fragment's poses among spectators with the learned potential PET-MAD (104 atoms): 881 s on 16 vCPUs (Intel Xeon).", "r²SCAN+rVV10 single point on a slab in our DFT code, with a search for lower electronic states, 2 runs (89 to 104 atoms): 118 to 329 s each on 16 vCPUs (AMD EPYC, Intel Xeon).", "optB88-vdW single point on a slab in our DFT code, with a search for lower electronic states, 2 runs (89 to 104 atoms): 50 to 83 s each on 16 vCPUs (AMD EPYC, Intel Xeon).", "RPBE single point on a slab in our DFT code, with a search for lower electronic states, 2 runs (89 to 104 atoms): 21 to 37 s each on 16 vCPUs (AMD EPYC, Intel Xeon).", "rev-vdW-DF2 force constants of an adsorbate by finite differences in our DFT code, 3 runs (104 atoms): 319 to 686 s each on 16 vCPUs (AMD EPYC)."]}